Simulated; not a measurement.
{"formula": "Ti2V", "space_group": "P2_1/m", "property": "electric field gradients and quadrupole couplings", "method": {"name": "r²SCAN", "program": "dft", "known_error": "In our tests on 74 crystals, none a known magnet or with a U, 83 quadrupole couplings lay typically 10% from the measured ones, but small ones can be far off, and in four salts with nearly degenerate d orbitals Fe's Mössbauer splittings were mostly 1.6 to 3 times too large."}, "notes": ["The gradients are for atoms at rest. Vzz is the tensor's principal value of largest size. A coupling is the size of eQVzz/h, for the isotope's tabulated quadrupole moment Q (Stone, IAEA, INDC(NDS)-0833, 2021). A site's number counts its element's sites in the structure's order.", "The gradients are those of the magnetic state, whose order, uneven filling of the orbitals or slight distortion can give a site a gradient or an asymmetry that the structure's symmetry forbids. Where it makes a site's atoms differ, the largest is given. An NQR line leaves out the hyperfine field of that order, which would split it.", "The remaining notes are on the crystal's structure and ground state.", "A non-collinear magnetic order, of which none was calculated, may be lower.", "r²SCAN can give a metal moments that are too large, or that the real one lacks, and can choose the wrong order.", "r²SCAN's large moments on V made several metals' volumes over 5% too large in our tests."], "caution": "Some of these results are doubtful; see the notes after them.", "values": {"sites": {"Ti1": {"Vzz_1e21_V_per_m2": -2.09, "asymmetry": 0.78, "isotope": "49Ti", "quadrupole_coupling_size_MHz": 12.5, "highest_NQR_line_MHz": 2.49}, "Ti2": {"Vzz_1e21_V_per_m2": -1.96, "asymmetry": 0.92, "isotope": "49Ti", "quadrupole_coupling_size_MHz": 11.7, "highest_NQR_line_MHz": 2.28}, "V": {"Vzz_1e21_V_per_m2": -1.39, "asymmetry": 0.98, "isotope": "51V", "quadrupole_coupling_size_MHz": 1.75, "highest_NQR_line_MHz": 0.337}}}, "structure": {"cell": {"a": 2.89, "b": 4.396, "c": 7.741, "beta": 90.68}, "sites": [["Ti", "2e", 0.1671, 0.25, 0.1004], ["Ti", "2e", 0.7786, 0.25, 0.4323], ["V", "2e", 0.473, 0.25, 0.7633]], "relaxed_in": "r²SCAN", "starting_structure": "a calculated one from the Open Quantum Materials Database"}, "ground_state": {"method": "r²SCAN", "program": "dft", "energy_above_hull_meV_per_atom": 55, "magnetic_order": "antiferromagnetic", "kind_of_order_is_decided_in_this_method": false}, "notes_on_the_results": {"notes": ["By Löwdin's projections, V's d orbitals hold 3.96 electrons, and dxy + dx²−y² − (dxz + dyz)/2 − dz² is +0.02, with z along the axis of Vzz. These counts move charge from anions to cations, so they compare only between sites with like neighbours, and to about 0.03 electron. A positive imbalance makes Vzz more positive, but uneven p orbitals, which aren't counted, often outweigh it.", "At Ti1 and Ti2, a coarser mesh of k-points may change the gradient by up to a quarter, or by 0.04 × 10²¹ V/m² where it is small.", "Where the asymmetry is near 1, Vzz's sign and axis say little.", "The remaining notes are on the crystal's structure and ground state.", "The crystal's relaxation began in space group P-3m1 with 3 atoms in the primitive cell, and didn't keep that symmetry.", "Started from a learned potential's guess instead, DFT relaxes the crystal into another form, with space group P-3m1 and 16.57 Å³ per atom, which is 19 meV per atom lower, and which the energy above the hull doesn't count.", "The magnetic order is undecided, since the lowest states are too close to rank with confidence."]}, "run_times": {"this_property": ["r²SCAN single point with electric field gradients, 2 runs (12 atoms, spin-polarised): 64 s (480 k-points) and 2.5 min (968 k-points) on 16 vCPUs (Intel Xeon).", "r²SCAN single point (12 atoms, 480 k-points, spin-polarised): 84 s on 16 vCPUs (Intel Xeon).", "Together these used 79 vCPU-minutes."]}}